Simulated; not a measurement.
{"formula": "CrCoRh2", "space_group": "Pmmm", "property": "orbital make-up of the electronic states", "method": {"name": "r²SCAN, with Löwdin's projections of the states", "program": "our DFT code", "known_error": "In our tests on 61 crystals, our DFT code and VASP agreed within 0.05 eV on a centre and 1 point on a share nine times in ten, but another choice of orbitals often changes a share by 10 to 60% of itself, and typically moves a centre by 0.1 eV, or by 0.3 for an early metal's d and 0.7 for a metal's p."}, "notes": ["Our DFT code projects the states on free atoms' orbitals, made orthogonal by Löwdin's method, and our own script averages over energy, so counts and shares are approximate.", "A shell's centre is the mean energy of the middle 80% of its filled states, over all its element's atoms, and its marks are the means around their 10% and 90% points. Its count includes its share of the bonds, so a formally empty shell has one too.", "Energies are from the Fermi level, and states are counted down to −12 eV, or −17 for Cr 3d. A shell may have gaps between its marks, so its centre is a mean and needn't be a level. Weight in a distant band can pull a mark far out, and the centre too.", "Densities of states are of both spins, and are converged to about 5%, except beside narrow peaks and in dips. Those at the Fermi level are averaged over about 0.1 eV, so beside a steep edge they take in its tail.", "The rest of the states lies in shells that aren't named, such as most elements' outer s, or in no orbital, as between the atoms. Most metals' empty p shells aren't projected on, so their neighbours' counts and shares take in part of that weight.", "The remaining notes are on the crystal's structure and ground state.", "r²SCAN puts the magnetic metals Cr, Fe and Co too low in energy beside many of their compounds, so one that has been made can seem unstable, most of all where that element is among its competing phases.", "r²SCAN can give a metal moments that are too large, or that the real one lacks, and can choose the wrong order."], "values": {"filled_shells": {"Cr 3d": {"electrons_per_atom": 4.9, "centre_eV": -2.12, "lower_mark_eV": -4.5, "upper_mark_eV": -0.5}, "Co 3d": {"electrons_per_atom": 7.6, "centre_eV": -2.91, "lower_mark_eV": -4.9, "upper_mark_eV": -0.6}, "Rh 4d": {"electrons_per_atom": 8.3, "centre_eV": -2.87, "lower_mark_eV": -4.9, "upper_mark_eV": -0.7}}, "states_at_the_fermi_level_per_eV_per_atom": 0.8, "mean_states_per_eV_per_atom_in_ranges_from_the_fermi_level": {"−1.5 to 0 eV": 1.42, "−0.3 to 0 eV": 0.94, "0 to 0.3 eV": 0.69, "0 to 1.5 eV": 0.89}, "shares_at_the_fermi_level_percent": {"Rh 4d": 41, "Co 3d": 23, "Cr 3d": 23, "the rest": 13}, "states_at_the_fermi_level_per_eV_per_atom_of_its_element": {"Cr 3d": 0.74, "Co 3d": 0.74, "Rh 4d": 0.66}}, "structure": {"cell": {"a": 2.735, "b": 3.533, "c": 5.423}, "sites": [["Cr", "1a", 0, 0, 0], ["Co", "1c", 0, 0, 0.5], ["Rh", "2t", 0.5, 0.5, 0.2523]], "relaxed_in": "r²SCAN", "starting_structure": "a calculated one from the Alexandria database"}, "ground_state": {"method": "r²SCAN", "program": "our DFT code", "energy_above_hull_meV_per_atom": 62, "magnetic_order": "antiferromagnetic"}, "notes_on_the_results": {"notes": ["Within 1.5 eV of the Fermi level the density of states, per eV and atom and averaged over about 0.1 eV, is highest (1.97) at −0.75 eV. Within 1.5 eV of the Fermi level it is lowest (0.54) at +0.50 eV."]}, "run_times": {"this_property": ["Our DFT code, r²SCAN single point with density of states (8 atoms, 448 k-points, 2,700-point k-mesh for the density of states, spin-polarised): 46 s on 16 vCPUs (Intel Xeon)."]}}